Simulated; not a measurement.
{"formula": "Cs3La2CeS6", "space_group": "C2/m", "property": "Bader charges", "method": {"name": "r²SCAN+rVV10, with Bader's analysis of the density", "program": "our DFT code", "known_error": "In our tests on over 100 crystals, our DFT code's and VASP's mean charges of an element differed by 0.01 e in the median, and by about 0.3 e at most, in perchlorates, where our DFT code's match a calculation with all the electrons."}, "notes": ["A Bader charge is not an oxidation state: in a salt it's usually smaller, and in an alloy it also counts how the atoms share the space.", "Our own script averages the atoms' charges, and gives any maximum of the density on a bond between two like atoms of a non-metal or metalloid to those atoms.", "The remaining notes are on the crystal's structure and ground state.", "r²SCAN leaves the 4f electron of trivalent Ce at the Fermi level, which can make an insulator a metal. A partly filled 4f shell has several states in r²SCAN, and a calculation can end in one that is up to 0.1 eV per atom above the lowest.", "Beside the open 4f shell of trivalent Ce, Eu or Yb, the gap in r²SCAN+rVV10 usually opens at the 4f levels, and was 4 to 8 times too narrow in our tests on five oxides.", "r²SCAN+rVV10 can choose the wrong magnetic order, or give one to a crystal that really has none."], "caution": "The crystal's structure or ground state is in some doubt; see the notes after the results.", "structure": {"cell": {"a": 7.435, "b": 12.878, "c": 8.402, "beta": 107.16}, "sites": [["Cs", "2a", 0, 0, 0], ["Cs", "4g", 0, 0.3331, 0], ["La", "4h", 0, 0.1666, 0.5], ["Ce", "2d", 0, 0.5, 0.5], ["S", "4i", 0.2325, 0, 0.6889], ["S", "8j", 0.2281, 0.3348, 0.6886]], "relaxed_in": "r²SCAN+rVV10", "starting_structure": "a calculated one from the Alexandria database"}, "values": {"mean_charges_e": {"Cs": 0.79, "La": 1.93, "Ce": 1.89, "S": -1.35}, "mean_basin_volumes_Å3": {"Cs": 37.6, "La": 21.7, "Ce": 20.9, "S": 34.6}}, "ground_state": {"method": "r²SCAN+rVV10", "program": "our DFT code", "energy_above_hull_meV_per_atom": 2, "magnetic_order": "ferromagnetic", "kind_of_order_is_decided_in_this_method": false}, "notes_on_the_results": {"notes": ["The remaining notes are on the crystal's structure and ground state.", "The magnetic order is undecided, since the lowest states are too close to rank with confidence. The spins lie 7.4 Å or more apart and hardly couple, so they would be paramagnetic at all but the lowest temperatures."]}, "run_times": {"this_property": ["Our DFT code, r²SCAN+rVV10 single point with Bader charges (12 atoms, 100 k-points, spin-polarised): 44 s on 16 vCPUs (Intel Xeon)."]}}